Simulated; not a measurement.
{"formula": "Bi4Po3S3", "space_group": "R3m", "property": "spin–orbit splittings at the band edges", "method": {"name": "r²SCAN with spin–orbit coupling", "program": "our DFT code", "known_error": "In our tests on 11 semiconductors with no atom heavier than tellurium, r²SCAN's split-off energies were typically 5% under the measured ones (in Carrier and Wei, arXiv:cond-mat/0403409), while its gaps are usually too narrow, and its spin splittings have had only one test against measurement (Sakano et al., arXiv:1205.3005)."}, "notes": ["The bands, and so the gap, were made self-consistent with spin–orbit coupling, with no atom moved.", "The remaining notes are on the crystal's structure and ground state.", "Nearly all the compounds of Po from which the hull is built are copies of like elements' compounds, so a missing competing phase is likelier than usual.", "Without spin–orbit coupling, the gap in r²SCAN+rVV10 of a compound of Pb, Bi or Po can be far wider than the real one, as it is in PbTe and Bi₂Te₃.", "With spin–orbit coupling a gap in r²SCAN+rVV10 is usually too narrow, so it needn't be nearer the real one than the gap without."], "structure": {"cell": {"a": 4.245, "c": 59.663}, "sites": [["Bi", "3a", 0, 0, 0], ["Bi", "3a", 0, 0, 0.1011], ["Bi", "3a", 0, 0, 0.493], ["Bi", "3a", 0, 0, 0.6085], ["Po", "3a", 0, 0, 0.1913], ["Po", "3a", 0, 0, 0.698], ["Po", "3a", 0, 0, 0.9099], ["S", "3a", 0, 0, 0.3033], ["S", "3a", 0, 0, 0.4123], ["S", "3a", 0, 0, 0.7965]], "relaxed_in": "r²SCAN+rVV10", "starting_structure": "a guess, made by putting other elements into another crystal's structure, with its cell estimated from like compounds, by learned potentials and a fit to DFT's volumes"}, "values": {"r²SCAN_gap_without_the_coupling_eV": 0.33, "r²SCAN_gap_with_the_coupling_eV": 0.0}, "ground_state": {"method": "r²SCAN+rVV10", "program": "our DFT code", "energy_above_hull_meV_per_atom": 15, "magnetic_order": "none"}, "repeats": [{"of": "a study of the band edges with spin–orbit coupling", "report": ["VASP calculated the crystal again in r²SCAN with spin–orbit coupling, self-consistently and with no atom moved. VASP's levels were taken at the k-points of our DFT code's edges. The bands without the coupling are our DFT code's, and so is the finding of which levels have opposed spins.", "Band gap with the coupling: none, or under 0.05 eV. So the crystal has no band edges to tell of in this functional."]}], "notes_on_the_results": {"notes": ["With the coupling any gap is under 0.05 eV in this functional, so there are no band edges to tell of.", "The remaining notes are on the crystal's structure and ground state.", "Spin–orbit coupling takes the ground state's density of states at the Fermi level from 0.00 to 0.05 per eV per atom."]}, "run_times": {"this_property": ["Our DFT code, r²SCAN single point, 2 runs (10 atoms): 7 s (49 k-points) and 34 s (169 k-points) on 4 vCPUs.", "Our DFT code, r²SCAN single point with band energies, 4 runs (10 atoms, 100 k-points): from 36 s (bands at 19 k-points) to 74 s (bands at 56 k-points) on 4 vCPUs (Intel Xeon), summing to 3.4 min.", "Our DFT code, r²SCAN+SOC single point with band energies (10 atoms, 49 k-points, with a search for the band edges over many further k-points): 16 min on 16 vCPUs (Intel Xeon).", "Together these used 4.5 vCPU-hours."]}}